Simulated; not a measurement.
{"formula": "Mo2CrPd8", "space_group": "C2/m", "property": "Bader charges", "method": {"name": "r²SCAN, with Bader's analysis of the density", "program": "our DFT code", "known_error": "In our tests on over 100 crystals, our DFT code's and VASP's mean charges of an element differed by 0.01 e in the median, and by about 0.3 e at most, in perchlorates, where our DFT code's match a calculation with all the electrons."}, "notes": ["Sites are numbered by element in the order of the structure's list, and are given only where an element's atoms differ by 0.05 e or more.", "A Bader charge is not an oxidation state: in a salt it's usually smaller, and in an alloy it also counts how the atoms share the space.", "Our own script averages the atoms' charges, and gives any maximum of the density on a bond between two like atoms of a non-metal or metalloid to those atoms.", "Electrons between the atoms, as in an electride, count as an atom's unless the density has a maximum there.", "The remaining notes are on the crystal's structure and ground state.", "r²SCAN puts the magnetic metals Cr, Fe and Co too low in energy beside many of their compounds, so one that has been made can seem unstable, most of all where that element is among its competing phases.", "r²SCAN can give a metal moments that are too large, or that the real one lacks, and can choose the wrong order."], "structure": {"cell": {"a": 14.171, "b": 3.881, "c": 6.162, "beta": 104.74}, "sites": [["Mo", "4i", 0.2715, 0, 0.375], ["Cr", "2a", 0, 0, 0], ["Pd", "4i", 0.0925, 0, 0.4522], ["Pd", "4i", 0.1825, 0, 0.9132], ["Pd", "4i", 0.3619, 0, 0.8151], ["Pd", "4i", 0.4528, 0, 0.2701]], "relaxed_in": "r²SCAN", "starting_structure": "a calculated one from the Alexandria database"}, "values": {"mean_charges_e": {"Mo": 0.84, "Cr": 1.0, "Pd": -0.33}, "charges_of_unlike_sites_e": {"Pd1": -0.34, "Pd2": -0.31, "Pd3": -0.38, "Pd4": -0.31}, "mean_basin_volumes_Å3": {"Mo": 13.6, "Cr": 10.9, "Pd": 15.7}}, "ground_state": {"method": "r²SCAN", "program": "our DFT code", "energy_above_hull_meV_per_atom": 26, "magnetic_order": "antiferromagnetic"}, "run_times": {"this_property": ["Our DFT code, r²SCAN single point with Bader charges (22 atoms, 288 k-points, spin-polarised): 2.9 min on 16 vCPUs (AMD EPYC)."]}}